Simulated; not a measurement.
{"formula": "Hf2CrAl3", "space_group": "R-3m", "property": "Bader charges", "method": {"name": "r²SCAN, with Bader's analysis of the density", "program": "our DFT code", "known_error": "In our tests on over 100 crystals, our DFT code's and VASP's mean charges of an element differed by 0.01 e in the median, and by about 0.3 e at most, in perchlorates, where our DFT code's match a calculation with all the electrons."}, "notes": ["A Bader charge is not an oxidation state: in a salt it's usually smaller, and in an alloy it also counts how the atoms share the space.", "Our own script averages the atoms' charges, and gives any maximum of the density on a bond between two like atoms of a non-metal or metalloid to those atoms.", "Electrons between the atoms, as in an electride, count as an atom's unless the density has a maximum there.", "The values leave out spin–orbit coupling.", "The remaining notes are on the crystal's structure and ground state.", "r²SCAN can give a metal moments that are too large, or that the real one lacks, and can choose the wrong order."], "values": {"mean_charges_e": {"Hf": 0.98, "Cr": -0.78, "Al": -0.39}, "mean_basin_volumes_Å3": {"Hf": 17.3, "Cr": 17.9, "Al": 16.7}}, "structure": {"cell": {"a": 5.286, "c": 12.723}, "sites": [["Hf", "6c", 0, 0, 0.3717], ["Cr", "3a", 0, 0, 0], ["Al", "9d", 0.5, 0, 0.5]], "relaxed_in": "r²SCAN", "starting_structure": "a calculated one from the Alexandria database"}, "ground_state": {"method": "r²SCAN", "program": "our DFT code", "energy_above_hull_meV_per_atom": 0, "magnetic_order": "antiferromagnetic"}, "run_times": {"this_property": ["Our DFT code, r²SCAN single point with Bader charges (12 atoms, 500 k-points, spin-polarised): 26 s on 16 vCPUs (AMD EPYC)."]}}